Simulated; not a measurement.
{"formula": "Ba3SrY2Sb2O12", "space_group": "R3", "property": "refractive index and optical absorption", "method": {"name": "r²SCAN by independent particles, moved to HSE06's gap, without excitons, local fields, phonons or spin–orbit coupling", "program": "dft", "known_error": "In our tests on 54 crystals with direct gaps over 1.2 eV, it missed the refractive index measured below the gap by 3% on average, while Abbe numbers were about a quarter too high, and absorption near the edge was often only half the measured."}, "notes": ["If p, d or f levels of Sb form a band edge, spin–orbit coupling mixes them, which can brighten a weak or forbidden transition, though not one that parity forbids.", "The remaining notes are on the crystal's structure and ground state.", "The gap in r²SCAN is typically 20 to 30% too narrow, by our tests."], "values": {"refractive_index_at_long_wavelengths": 1.92, "electronic_permittivity": 3.67, "refractive_index_at_589_nm": 1.95, "refractive_index_at_589_nm_by_polarisation": {"across c": 1.95, "along c": 1.94}, "birefringence_at_long_wavelengths": 0.008, "birefringence_at_589_nm": 0.009, "abbe_number": 47, "onset_of_direct_absorption_at_1_per_μm_eV": 6.21, "onset_above_band_gap_eV": 0.49, "onset_of_direct_absorption_at_10_per_μm_eV": 6.67, "direct_absorption_at_589_nm_per_μm": 0, "efficiency_of_an_ideal_solar_cell_0.5_μm_thick_by_direct_absorption_percent": 0.0}, "structure": {"cell": {"a": 5.944, "c": 28.988}, "sites": [["Ba", "3a", 0, 0, 0], ["Ba", "3a", 0, 0, 0.2497], ["Ba", "3a", 0, 0, 0.4997], ["Sr", "3a", 0, 0, 0.7484], ["Y", "3a", 0, 0, 0.3754], ["Y", "3a", 0, 0, 0.874], ["Sb", "3a", 0, 0, 0.1241], ["Sb", "3a", 0, 0, 0.6252], ["O", "9b", 0.0187, 0.5349, 0.2522], ["O", "9b", 0.0213, 0.5629, 0.7515], ["O", "9b", 0.1404, 0.3517, 0.8301], ["O", "9b", 0.1499, 0.3545, 0.3319]], "relaxed_in": "r²SCAN", "starting_structure": "a calculated one from the Materials Project"}, "ground_state": {"method": "r²SCAN", "program": "dft", "energy_above_hull_meV_per_atom": 9, "magnetic_order": "none"}, "notes_on_the_results": {"notes": ["Every transition is moved up by 0.96 eV, which makes the least direct gap 5.75 eV, as in HSE06. The band gap in HSE06 is 5.72 eV, and without phonons nothing is absorbed between the two.", "The transition across r²SCAN's least direct gap, at Γ, is forbidden or nearly so: its Kane energy 2|p|²/m is under 0.01 eV. The first transition at that point whose mean Kane energy is 1 eV or more lies 0.48 eV higher.", "Direct absorption that is under 1 per μm, but can still matter in a thick piece, begins at the least direct gap of 5.75 eV.", "The polarisations' onsets lie close together: their spread, from where one reaches 1 per μm to where all do, is 0.03 eV.", "Up to 13 eV, the mean ε₂, smoothed, has peaks of 5.4 at 7.8 eV and 5.1 at 10.0 eV.", "The onsets share the error of HSE06's gap. In our tests on crystals other than halides to which it gave 4 to 6 eV, HSE06 missed 14 measured band gaps by 0.4 eV on average, nearly always too narrow, and 28 edges of absorption by as much, either way.", "The remaining notes are on the crystal's structure and ground state.", "The crystal's relaxation began in space group P1 with 20 atoms in the primitive cell, and ended within 0.03 Å of the higher symmetry of space group R3."]}, "run_times": {"this_property": ["HSE06 single point with band energies (20 atoms, 24 k-points, bands at 5 k-points): 57 s on 16 vCPUs (Intel Xeon).", "r²SCAN single point with independent-particle optics, 2 runs (20 atoms, 60 k-points): 21 s (1 k-point for the optics, 69 empty bands) and 5.8 min (93 empty bands) on 16 vCPUs (AMD EPYC).", "Together these used 1.9 vCPU-hours."]}}